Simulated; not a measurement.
{"formula": "Nd3Se4", "space_group": "I-43d", "property": "band gap", "method": {"name": "HSE06, without phonons or spin–orbit coupling", "program": "our DFT code", "known_error": "In our tests HSE06 closed several narrow gaps, of up to 0.3 eV, and an optical one of 0.75 eV. A zero can also be false where the real crystal has a lower symmetry."}, "notes": ["The calculation keeps the crystal's symmetry, so it could miss a gap that needs orbitals or charges to order, or atoms to pair.", "The remaining notes are on the crystal's structure and ground state.", "Nd is calculated as trivalent, with its 4f electrons held in the core, so their moment and levels are left out. Its PAW file is pslibrary's, regenerated with an added f projector that was set by agreement with VASP."], "structure": {"cell": {"a": 8.892}, "sites": [["Nd", "12a", 0.375, 0, 0.25], ["Se", "16c", 0.0743, 0.0743, 0.0743]], "relaxed_in": "r²SCAN+rVV10", "starting_structure": "a calculated one from the Materials Project"}, "values": {"band_gap_eV": 0.0}, "ground_state": {"method": "r²SCAN+rVV10", "program": "our DFT code", "energy_above_hull_meV_per_atom": 29, "band_gap_eV": 0.0, "magnetic_order_without_4f_moments": "none"}, "notes_on_the_results": {"notes": ["The remaining notes are on the crystal's structure and ground state.", "An estimate puts this formula's other structure higher. It rests on a stored DFT result in VASP's r²SCAN, shifted by a fit to the scale of our DFT code's r²SCAN+rVV10. Only the shift depends on a structure that a learned potential relaxed."]}, "run_times": {"this_property": ["Our DFT code, HSE06 single point with band energies (14 atoms, 4×4×4 k-mesh, bands at 3 k-points): 3.5 min on 16 vCPUs (AMD EPYC)."]}}